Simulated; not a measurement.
{"formula": "NH4C2HO4", "space_group": "P2_1/c", "property": "orbital make-up of the electronic states", "method": {"name": "r²SCAN+rVV10, with Löwdin's projections of the states", "program": "our DFT code", "known_error": "In our tests on 61 crystals, our DFT code and VASP agreed within 0.05 eV on a centre and 1 point on a share nine times in ten, but another choice of orbitals often changes a share by 10 to 60% of itself, and typically moves a centre by 0.1 eV, or by 0.3 for an early metal's d and 0.7 for a metal's p."}, "notes": ["Our DFT code projects the states on free atoms' orbitals, made orthogonal by Löwdin's method, and our own script averages over energy, so counts and shares are approximate.", "A shell's centre is the mean energy of the middle 80% of its filled states, over all its element's atoms, and its marks are the means around their 10% and 90% points. Its count includes its share of the bonds, so a formally empty shell has one too.", "Energies are from the valence-band top, and states are counted down to −12 eV. A shell may have gaps between its marks, so its centre is a mean and needn't be a level. Weight in a distant band can pull a mark far out, and the centre too.", "The shares of the highest filled and the lowest empty state are means over any states that are degenerate with them. Those within 0.3 eV can differ, since a flatter band nearby can outweigh that state.", "The rest of the states lies in shells that aren't named, such as most elements' outer s, or in no orbital, as between the atoms.", "The remaining notes are on the crystal's structure and ground state.", "In a crystal of molecules, the gap in r²SCAN+rVV10 was typically 35 to 45% narrower than by G₀W₀ in our tests."], "caution": "Some of these results are doubtful; see the notes after them.", "values": {"filled_shells": {"C 2p": {"electrons_per_atom": 1.9, "centre_eV": -6.34, "lower_mark_eV": -11.2, "upper_mark_eV": -3.0}, "H 1s": {"electrons_per_atom": 0.5, "centre_eV": -7.25, "lower_mark_eV": -9.0, "upper_mark_eV": -5.4}, "O 2p": {"electrons_per_atom": 4.7, "centre_eV": -3.42, "lower_mark_eV": -7.7, "upper_mark_eV": -0.6}, "N 2p": {"electrons_per_atom": 4.2, "centre_eV": -6.86, "lower_mark_eV": -7.7, "upper_mark_eV": -4.8}}, "shares_within_0.3_eV_of_the_valence_band_top_percent": {"O 2p": 84, "C 2p": 7, "N 2p": 1, "H 1s": 1, "the rest": 7}, "shares_within_0.3_eV_of_the_conduction_band_bottom_percent": {"C 2p": 47, "O 2p": 47, "H 1s": 1, "the rest": 5}, "shares_of_the_highest_filled_state_percent": {"O 2p": 83, "C 2p": 8, "N 2p": 2, "the rest": 7}, "shares_of_the_lowest_empty_state_percent": {"C 2p": 48, "O 2p": 46, "the rest": 5}}, "structure": {"cell": {"a": 4.383, "b": 13.51, "c": 7.095, "beta": 98.55}, "sites": [["C", "4e", 0.1011, 0.1748, 0.3873], ["C", "4e", 0.1758, 0.6593, 0.2732], ["H", "4e", 0.0904, 0.5214, 0.751], ["H", "4e", 0.2301, 0.6399, 0.7612], ["H", "4e", 0.2872, 0.5641, 0.5821], ["H", "4e", 0.3859, 0.2304, 0.0113], ["H", "4e", 0.5318, 0.0445, 0.6957], ["O", "4e", 0.191, 0.2328, 0.9114], ["O", "4e", 0.2327, 0.5719, 0.3233], ["O", "4e", 0.2202, 0.1043, 0.4764], ["O", "4e", 0.3175, 0.7353, 0.3409], ["N", "4e", 0.2674, 0.5673, 0.7251]], "relaxed_in": "r²SCAN+rVV10", "starting_structure": "a calculated one from the Materials Project"}, "ground_state": {"method": "r²SCAN+rVV10", "program": "our DFT code", "energy_above_hull_meV_per_atom": 65, "magnetic_order": "none"}, "notes_on_the_results": {"notes": ["What a shell has below the lowest energy that is counted, as in the 2s bands of N, O and F, is left out, so its count can be short. That limit may run through a band here, so the marks and centres of C 2p may depend on it."]}, "run_times": {"this_property": ["Our DFT code, r²SCAN+rVV10 single point with density of states (48 atoms, 72 k-points, 416-point k-mesh for the density of states): 46 s on 16 vCPUs (AMD EPYC)."]}}